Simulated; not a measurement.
{"formula": "Ba2BiFeS5", "space_group": "Pnma", "property": "sound speeds, the Debye temperature, and rough estimates of the thermal conductivity", "method": {"name": "Christoffel's equation for sound, starting from the crystal as relaxed in BLYP", "program": "dft", "run_in": "BLYP", "by_quantity": ["Debye temperature, longitudinal speed of sound, transverse speed of sound: BLYP, from the elastic constants"], "in_general": "The elastic constants, from strained cells in the ground state's own method, give the speeds and the Debye temperature. Cahill's model gives the conductivity of a glass, and Slack's formula a rough one for the crystal, with no scattering calculated and the anharmonicity guessed from Poisson's ratio. In our test on 51 measured crystals, with r²SCAN's elastic constants, Slack's was typically off by a factor of 2.6, either way. The ground state's own program gives the stresses. Our own scripts fit the elastic constants to them, and apply the published formulas."}, "values": {"longitudinal_sound_speed_of_a_polycrystal_in_km/s": 3.21, "shear_sound_speed_of_a_polycrystal_in_km/s": 1.85, "Debye_mean_of_the_sound_speeds_in_km/s": 2.04, "highest_sound_speed_in_any_direction_in_km/s": 3.49, "lowest_sound_speed_in_any_direction_in_km/s": 1.63, "acoustic_impedance_of_a_polycrystal_in_MRayl": 14.0, "Debye_temperature_from_the_elastic_constants_in_K": 196, "least_lattice_thermal_conductivity_at_300_K_by_Cahill's_model_in_W/(m_K)": 0.39, "lattice_thermal_conductivity_at_300_K_by_Slack's_formula_in_W/(m_K)": 0.8}, "structure": {"cell": {"a": 12.536, "b": 9.04, "c": 9.392}, "sites": [["Ba", "8d", 0.1754, 0.0057, 0.1213], ["Bi", "4c", 0.4812, 0.25, 0.9771], ["Fe", "4c", 0.4029, 0.25, 0.3231], ["S", "4c", 0.0039, 0.25, 0.9819], ["S", "4c", 0.228, 0.25, 0.3809], ["S", "4c", 0.2895, 0.25, 0.8735], ["S", "8d", 0.0589, 0.5456, 0.6814]], "relaxed_in": "BLYP", "starting_structure": "a measured one from the Crystallography Open Database"}, "notes_on_the_results": {"notes": ["Sound, from the elastic constants by the DFT code's BLYP: in a polycrystal 3.21 km/s lengthwise and 1.85 in shear, from a bulk modulus of 25.1 GPa, a shear modulus of 14.9 GPa and a density of 4.37 g/cm³. Its acoustic impedance is 14.0 MRayl.", "The three waves' speeds in km/s are 3.49, 1.72 and 1.70 along a; 3.41, 2.13 and 1.70 along b; 2.86, 2.13 and 1.72 along c. Over all directions they range from 1.63 to 3.49.", "Debye temperature: 196 K, from a mean speed of 2.04 km/s, which is over the single crystal's directions and weights the slowest waves most.", "Cahill's model gives 0.39 W/(m K) at 300 K for the conductivity that its lattice would have as a glass, which is roughly the least that it could have.", "Slack's formula gives 0.78 W/(m K) at 300 K, for 36 atoms in the primitive cell and a Grüneisen parameter of 1.51, which is only guessed from Poisson's ratio, 0.25. No scattering of phonons was calculated."]}, "run_times": {"this_calculation": ["BLYP relaxation in a fixed cell for the elastic constants, 9 runs (72 atoms, 32 k-points, spin-polarised): from 3.8 min to 8.7 min (both of those: 5 steps) on 16 vCPUs, summing to 48 min.", "BLYP single point for the elastic constants (72 atoms, 32 k-points, spin-polarised): 86 s on 16 vCPUs (Intel Xeon).", "Together these used 13 vCPU-hours."]}}